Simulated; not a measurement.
{"formula": "LaGaTiO5", "space_group": "C2/c", "property": "dielectric response", "method": {"name": "r²SCAN perturbation theory, at 0 K", "program": "dft", "known_error": "In our tests against measurements, in r²SCAN, electronic permittivities under 5, in transition metals' compounds, were typically 10% off (4 crystals), and static ones over 40 were from 6 to 130% too high, the largest worst (8, mostly measured at room temperature)."}, "notes": ["The indices and the reflectance, at normal incidence, hold well below the gap and above the vibrations, and the polarisability is by Clausius and Mossotti's relation. A single permittivity is a mean over directions, and the single index and the reflectance follow from the mean electronic permittivity. The principal indices are listed lowest first, and the birefringence is their spread.", "Tensors have x along a and y in the plane of a and b, and a Born tensor is that of the atom at its site's listed position, with a row for each direction of the field. An element's sites are numbered in the structure's order.", "The listed frequencies are harmonic, at Γ and transverse, with each degenerate set given once. Stability away from Γ wasn't calculated.", "The remaining notes are on the crystal's structure and ground state.", "In a wide-gap oxide of Ti, V, Nb, Ta, Mo or W, the gap in r²SCAN is typically 0 to 15% below the measured edge of absorption, by our tests."], "structure": {"cell": {"a": 6.709, "b": 9.115, "c": 7.216, "beta": 112.3}, "sites": [["La", "4e", 0, 0.3304, 0.25], ["Ga", "4e", 0, 0.6842, 0.25], ["Ti", "4a", 0, 0, 0], ["O", "4e", 0, 0.0655, 0.25], ["O", "8f", 0.1034, 0.2029, 0.5965], ["O", "8f", 0.1937, 0.4435, 0.9256]], "relaxed_in": "r²SCAN", "starting_structure": "a calculated one from the Alexandria database"}, "values": {"static_permittivity": 73.3, "electronic_permittivity": 4.72, "ionic_permittivity": 68.6, "refractive_index": 2.17, "principal_refractive_indices": [2.143, 2.152, 2.223], "birefringence": 0.08, "reflectance_below_the_gap": 0.137, "electronic_polarisability_Å3_per_formula_unit": 13.5, "static_permittivity_tensor": [[86.2, 0, -65.6], [0, 20.7, 0], [-65.6, 0, 113]], "electronic_permittivity_tensor": [[4.59, 0, 0], [0, 4.63, 0], [0, 0, 4.94]], "born_charges_e": [{"site": "La", "mean": 4.17, "tensor": [[4.07, 0, 0.67], [0, 4.62, 0], [0.69, 0, 3.82]]}, {"site": "Ga", "mean": 3.05, "tensor": [[2.86, 0, 0.35], [0, 3.39, 0], [-0.25, 0, 2.89]]}, {"site": "Ti", "mean": 6.12, "tensor": [[6.03, -0.4, -0.84], [-0.19, 5.1, 0.37], [-0.28, 1.1, 7.23]]}, {"site": "O1", "mean": -3.21, "tensor": [[-1.87, 0, 1.6], [0, -2.48, 0], [1.66, 0, -5.28]]}, {"site": "O2", "mean": -2.5, "tensor": [[-2.25, 0.07, -0.09], [-0.07, -2.97, -0.48], [-0.13, -0.47, -2.3]]}, {"site": "O3", "mean": -2.56, "tensor": [[-3.3, -0.44, -0.8], [-0.5, -2.35, -0.04], [-0.79, -0.13, -2.03]]}], "infrared_active_frequencies_cm-1": [57, 92, 143, 144, 173, 198, 204, 246, 267, 295, 306, 316, 330, 332, 363, 386, 401, 421, 475, 536, 573, 609, 664, 732], "permittivity_that_each_adds": [27.7, 22.5, 1.67, 0.2, 3.07, 0.07, 1.02, 3.34, 3.27, 1.55, 0.07, 0.81, 0.24, 0.47, 0.24, 0.63, 0.23, 0.01, 0.73, 0.14, 0.36, 0.24, 0.05, 0.0], "other_optical_frequencies_cm-1": [43, 102, 120, 147, 196, 203, 226, 248, 286, 332, 336, 371, 410, 415, 447, 492, 606, 626, 651, 758, 822], "highest_polar_longitudinal_frequency_cm-1": 763}, "ground_state": {"method": "r²SCAN", "program": "dft", "energy_above_hull_meV_per_atom": 30, "magnetic_order": "none"}, "notes_on_the_results": {"notes": ["Of the 68.6 that the ions add to the mean permittivity, 27.7 comes from the vibration at 57 cm⁻¹ (kinetic energy 43% La, 38% O and 12% Ti) and 22.5 from that at 92 cm⁻¹ (83% Ti). The polar vibrations' mean frequency, weighted by what each adds and taken over inverse squares, is 77 cm⁻¹.", "The lowest optical vibration's kinetic energy is 85% La and 14% O, and the highest one's 97% O.", "The structure's symmetry forbids piezoelectricity."]}, "run_times": {"this_property": ["r²SCAN DFPT Γ-point phonons, permittivity and Born charges with their ground state (16 atoms, 48 k-points, further k-points of its own for the field's response): 44 s on 16 vCPUs (AMD EPYC).", "r²SCAN DFPT Γ-point phonons with their ground state (16 atoms, 175 k-points): 1.9 min on 16 vCPUs (AMD EPYC).", "Together these used 43 vCPU-minutes."]}}